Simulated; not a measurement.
{"formula": "Hf4GaSb", "space_group": "P4/mcc", "property": "Mössbauer parameters", "of": {"nucleus": "121Sb"}, "method": {"name": "r²SCAN", "program": "dft", "known_error": "In our tests its isomer shifts missed 16 measured ones by 0.5 mm/s on average, and its quadrupole couplings missed 83 measured ones of various elements, three of them Sb's, by 10% in the median."}, "notes": ["The parameters are for atoms at rest. Velocities are for the γ ray of 37.13 keV. The coupling is eQVzz, for the ground level's tabulated quadrupole moment Q of −543 mb (Stone, IAEA, INDC(NDS)-0833, 2021).", "The isomer shift is against InSb, from the density at the nucleus by a straight line that is fitted to the measured shifts of 16 sites. In our tests that line put InSb itself at +0.47 mm/s, and not at zero. How well it ranks similar crystals hasn't been tested.", "Spin–orbit coupling is left out, which can move the gradients at and beside Hf and Sb. In our tests it moved some heavy elements' by next to nothing, and Bi's in Bi₂Se₃ by over half."], "values": {"sites": {"Sb": {"isomer_shift_mm_per_s": 1.67, "quadrupole_coupling_mm_per_s": -10.92, "Vzz_1e21_V_per_m2": 24.9, "asymmetry": 0, "Vzz_axis": "along c (towards a neighbouring Sb)"}}}, "structure": {"cell": {"a": 6.718, "c": 5.515}, "sites": [["Hf", "8m", 0.1434, 0.3375, 0], ["Ga", "2a", 0, 0, 0.25], ["Sb", "2c", 0.5, 0.5, 0.25]], "relaxed_in": "r²SCAN", "starting_structure": "a calculated one from the Alexandria database"}, "ground_state": {"method": "r²SCAN", "program": "dft", "energy_above_hull_meV_per_atom": 73, "magnetic_order": "none"}, "notes_on_the_results": {"notes": ["By Löwdin's projections, Sb's valence shell holds 1.42 s and 3.57 p electrons, of which the p orbital along the axis of Vzz holds 0.99 electrons, and the two across it 1.29 each on average. These counts move charge from anions to cations, so they compare only between sites with like neighbours, and to about 0.03 electron. In our tests such counts followed large changes of a gradient, but not always those of about 10%. In a few test crystals an s electron was worth about −19 mm/s of shift, and a p electron +1."]}, "run_times": {"this_property": ["r²SCAN single point with electric field gradients (12 atoms, 768 k-points): 26 s on 16 vCPUs (Intel Xeon).", "r²SCAN single point with electric field gradients (12 atoms, 360 k-points): 64 s on 4 vCPUs (Intel Xeon).", "r²SCAN single point (12 atoms, 360 k-points): 84 s on 4 vCPUs (Intel Xeon).", "Together these used 17 vCPU-minutes."]}}